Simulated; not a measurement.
{"series": "ZnO with 2n Y on cation sites and n cation vacancies, in a cell of 48 formula units, stress-free", "what_changes": "the number n", "about": "These values are gathered from the members' own records, and the series may have further members that aren't given here. A pair of members is compared in the methods that have both. The methods disagree on it if two put it in opposite orders, each by more than any stated margin, and it's otherwise too close to tell if one is within that margin. Signs are counted likewise. A percentage is null where the mean size is within the margin. Agreement between methods doesn't show that they're right.", "quantities": [{"quantity": "the rock salt phase's energy over the wurtzite phase's, in meV per formula unit", "methods_and_checks": ["DFT, from structures that the learned potential PET-MAD proposed. Each semilocal functional has its own relaxations, and any other method is a single point on those of r²SCAN+rVV10. Rock salt's cations are always quasi-random. The nearest checks against measurements follow, for r²SCAN+rVV10. The dopant's share past which rock salt is lower than wurtzite, against where it first appears in films: 33% off on 4 values (mark 25%). This missed our marks. It's 49% against 35 to 40% in AlScN, 37% against 58% in ZnMgO, and 19% against 30% in AlCrN."], "members": [{"member": "n = 0 (Zn48O48)", "r²SCAN+rVV10": 151.7, "r²SCAN": 205.9, "PBEsol": 224.2, "LDA": 216.7, "HSE06": 263.4, "RPA@r²SCAN": 161.8}, {"member": "n = 1 (Zn45Y2O48)", "r²SCAN+rVV10": 113.5, "r²SCAN": 164.2, "PBEsol": 178.1, "LDA": 168.7, "HSE06": 215.7}, {"member": "n = 2 (Zn42Y4O48)", "r²SCAN+rVV10": 80.8, "r²SCAN": 127.1, "PBEsol": 137.4, "LDA": 127.5, "HSE06": 171.4}, {"member": "n = 3 (Zn39Y6O48)", "r²SCAN+rVV10": 44.8, "r²SCAN": 86.9, "PBEsol": 94.8, "LDA": 84.7, "HSE06": 124.9}], "agreement": {"margin": 2.0, "all methods": {"on_each_member's_sign": {"agree": 4, "disagree": 0}, "on_each_pair's_order": {"agree": 6, "disagree": 0}}, "r²SCAN against r²SCAN+rVV10": {"on_each_member's_sign": {"agree": 4, "disagree": 0}, "on_each_pair's_order": {"agree": 6, "disagree": 0}, "mean_difference": 48.3, "mean_absolute_difference_as_percent_of_the_mean_size": 49.5, "mean_absolute_difference_in_changes_between_members_as_percent_of_their_mean_size": 11.5}, "PBEsol against r²SCAN+rVV10": {"on_each_member's_sign": {"agree": 4, "disagree": 0}, "on_each_pair's_order": {"agree": 6, "disagree": 0}, "mean_difference": 60.9, "mean_absolute_difference_as_percent_of_the_mean_size": 62.4, "mean_absolute_difference_in_changes_between_members_as_percent_of_their_mean_size": 21.4}, "LDA against r²SCAN+rVV10": {"on_each_member's_sign": {"agree": 4, "disagree": 0}, "on_each_pair's_order": {"agree": 6, "disagree": 0}, "mean_difference": 51.7, "mean_absolute_difference_as_percent_of_the_mean_size": 52.9, "mean_absolute_difference_in_changes_between_members_as_percent_of_their_mean_size": 23.7}, "HSE06 against r²SCAN+rVV10": {"on_each_member's_sign": {"agree": 4, "disagree": 0}, "on_each_pair's_order": {"agree": 6, "disagree": 0}, "mean_difference": 96.2, "mean_absolute_difference_as_percent_of_the_mean_size": 98.4, "mean_absolute_difference_in_changes_between_members_as_percent_of_their_mean_size": 30.1}}}, {"quantity": "the wurtzite phase's gap, in eV", "methods_and_checks": ["DFT, from structures that the learned potential PET-MAD proposed. Each semilocal functional has its own relaxations, and any other method is a single point on those of r²SCAN+rVV10. The gap counts a defect's level. The nearest checks against measurements follow. The HSE06 gap, against AlScN, AlBN, AlYN and ZnMgO films: 12% off on 13 values (mark 10%); the changes are 39% off; 7 of 8 go the right way. This missed our marks."], "members": [{"member": "n = 0 (Zn48O48)", "r²SCAN+rVV10": 1.21, "r²SCAN": 1.26, "PBEsol": 0.72, "LDA": 0.81, "HSE06": 2.57, "G₀W₀@r²SCAN": 3.09}, {"member": "n = 1 (Zn45Y2O48)", "r²SCAN+rVV10": 1.33, "r²SCAN": 1.36, "PBEsol": 0.83, "LDA": 0.93, "HSE06": 2.63}, {"member": "n = 2 (Zn42Y4O48)", "r²SCAN+rVV10": 1.4, "r²SCAN": 1.43, "PBEsol": 0.91, "LDA": 1.0, "HSE06": 2.65}, {"member": "n = 3 (Zn39Y6O48)", "r²SCAN+rVV10": 1.29, "r²SCAN": 1.28, "PBEsol": 0.79, "LDA": 0.89, "HSE06": 2.52}], "agreement": {"margin": 0.03, "all methods": {"on_each_member's_sign": {"agree": 4, "disagree": 0}, "on_each_pair's_order": {"agree": 4, "disagree": 1, "too_close_to_tell": 1}}, "r²SCAN against r²SCAN+rVV10": {"on_each_member's_sign": {"agree": 4, "disagree": 0}, "on_each_pair's_order": {"agree": 5, "disagree": 0, "too_close_to_tell": 1}, "mean_difference": 0.025, "mean_absolute_difference_as_percent_of_the_mean_size": 2.3, "mean_absolute_difference_in_changes_between_members_as_percent_of_their_mean_size": 29.5}, "PBEsol against r²SCAN+rVV10": {"on_each_member's_sign": {"agree": 4, "disagree": 0}, "on_each_pair's_order": {"agree": 6, "disagree": 0}, "mean_difference": -0.495, "mean_absolute_difference_as_percent_of_the_mean_size": 37.9, "mean_absolute_difference_in_changes_between_members_as_percent_of_their_mean_size": 6.6}, "LDA against r²SCAN+rVV10": {"on_each_member's_sign": {"agree": 4, "disagree": 0}, "on_each_pair's_order": {"agree": 6, "disagree": 0}, "mean_difference": -0.4, "mean_absolute_difference_as_percent_of_the_mean_size": 30.6, "mean_absolute_difference_in_changes_between_members_as_percent_of_their_mean_size": 0.0}, "HSE06 against r²SCAN+rVV10": {"on_each_member's_sign": {"agree": 4, "disagree": 0}, "on_each_pair's_order": {"agree": 4, "disagree": 1, "too_close_to_tell": 1}, "mean_difference": 1.28, "mean_absolute_difference_as_percent_of_the_mean_size": 98.3, "mean_absolute_difference_in_changes_between_members_as_percent_of_their_mean_size": 72.1}}}, {"quantity": "the barrier to uniform reversal by the layered hexagonal structure, in meV per formula unit", "methods_and_checks": ["DFT, from structures that the learned potential PET-MAD proposed. Each semilocal functional has its own relaxations, and any other method is a single point on those of r²SCAN+rVV10. A barrier is its top over the starting state, so it leaves out the larger climb from any lower structure on the way. Barriers have no measured values. The nearest checks against measurements follow, for r²SCAN+rVV10. The steepest slope of a uniform reversal's energy against its polarisation, in stress-free cells, against alloy films' coercive fields: 4.0 times as large on 9 values (mark 50%). This missed our marks. In clamped AlScN it's 6 times. Films switch by nuclei and moving walls. That slope's relative changes, against those of coercive fields: the changes are 39% off; 12 of 14 go the right way. This met our marks."], "members": [{"member": "n = 0 (Zn48O48)", "r²SCAN+rVV10": 107.6, "r²SCAN": 118.8, "PBEsol": 121.7, "LDA": 124.4, "HSE06": 131.2, "RPA@r²SCAN": 106.7}, {"member": "n = 1 (Zn45Y2O48)", "note": "Its own record lists a doubt. On the route by the layered hexagonal structure, in r²SCAN+rVV10, r²SCAN, PBEsol and LDA, an atom ends on another site than its own, as when it fills a vacancy. That hop is part of the route's energies and of the charge that it moves.", "r²SCAN+rVV10": 111.0, "r²SCAN": 122.4, "PBEsol": 123.5, "LDA": 125.1, "HSE06": 136.0}, {"member": "n = 2 (Zn42Y4O48)", "r²SCAN+rVV10": 110.6, "r²SCAN": 117.5, "PBEsol": 115.9, "LDA": 119.7, "HSE06": 122.6}, {"member": "n = 3 (Zn39Y6O48)", "note": "Its own record lists a doubt. On the route by the layered hexagonal structure, in r²SCAN+rVV10, r²SCAN, PBEsol and LDA, an atom ends on another site than its own, as when it fills a vacancy. That hop is part of the route's energies and of the charge that it moves.", "r²SCAN+rVV10": 112.9, "r²SCAN": 122.9, "PBEsol": 121.1, "LDA": 122.5, "HSE06": 133.2}], "agreement": {"margin": 2.0, "all methods": {"on_each_member's_sign": {"agree": 4, "disagree": 0}, "on_each_pair's_order": {"agree": 1, "disagree": 1, "too_close_to_tell": 4}}, "r²SCAN against r²SCAN+rVV10": {"on_each_member's_sign": {"agree": 4, "disagree": 0}, "on_each_pair's_order": {"agree": 3, "disagree": 0, "too_close_to_tell": 3}, "mean_difference": 9.88, "mean_absolute_difference_as_percent_of_the_mean_size": 8.9, "mean_absolute_difference_in_changes_between_members_as_percent_of_their_mean_size": 90.2}, "PBEsol against r²SCAN+rVV10": {"on_each_member's_sign": {"agree": 4, "disagree": 0}, "on_each_pair's_order": {"agree": 1, "disagree": 1, "too_close_to_tell": 4}, "mean_difference": 10.0, "mean_absolute_difference_as_percent_of_the_mean_size": 9.1, "mean_absolute_difference_in_changes_between_members_as_percent_of_their_mean_size": 188.3}, "LDA against r²SCAN+rVV10": {"on_each_member's_sign": {"agree": 4, "disagree": 0}, "on_each_pair's_order": {"agree": 1, "disagree": 1, "too_close_to_tell": 4}, "mean_difference": 12.4, "mean_absolute_difference_as_percent_of_the_mean_size": 11.2, "mean_absolute_difference_in_changes_between_members_as_percent_of_their_mean_size": 169.3}, "HSE06 against r²SCAN+rVV10": {"on_each_member's_sign": {"agree": 4, "disagree": 0}, "on_each_pair's_order": {"agree": 2, "disagree": 1, "too_close_to_tell": 3}, "mean_difference": 20.2, "mean_absolute_difference_as_percent_of_the_mean_size": 18.3, "mean_absolute_difference_in_changes_between_members_as_percent_of_their_mean_size": 259.5}}}, {"quantity": "the barrier on the lowest free path found, in meV per formula unit", "methods_and_checks": ["DFT, from structures that the learned potential PET-MAD proposed. Each semilocal functional has its own relaxations, and any other method is a single point on those of r²SCAN+rVV10. A barrier is its top over the starting state, so it leaves out the larger climb from any lower structure on the way. On a free path the rows of atoms needn't reverse in step, so its barrier depends on the cell's size. The main method is r²SCAN+rVV10. The other methods have only the saddle that is highest in the main one. Barriers have no measured values. The nearest checks against measurements follow, for r²SCAN+rVV10. The steepest slope of a uniform reversal's energy against its polarisation, in stress-free cells, against alloy films' coercive fields: 4.0 times as large on 9 values (mark 50%). This missed our marks. In clamped AlScN it's 6 times. Films switch by nuclei and moving walls. That slope's relative changes, against those of coercive fields: the changes are 39% off; 12 of 14 go the right way. This met our marks."], "members": [{"member": "n = 0 (Zn48O48)", "r²SCAN+rVV10": 66.9, "r²SCAN": 61.9, "PBEsol": 59.8, "LDA": 67.2, "HSE06": 55.7}, {"member": "n = 1 (Zn45Y2O48)", "note": "The free path began as the route by the layered hexagonal structure. Its own record lists a doubt. On the route by the layered hexagonal structure, in r²SCAN+rVV10, r²SCAN, PBEsol and LDA, an atom ends on another site than its own, as when it fills a vacancy. That hop is part of the route's energies and of the charge that it moves.", "r²SCAN+rVV10": 55.7, "r²SCAN": 51.1, "PBEsol": 49.6, "LDA": 56.0, "HSE06": 45.0}, {"member": "n = 2 (Zn42Y4O48)", "r²SCAN+rVV10": 60.7, "r²SCAN": 54.8, "PBEsol": 52.2, "LDA": 59.2, "HSE06": 46.6}, {"member": "n = 3 (Zn39Y6O48)", "note": "The free path began as the route by the layered hexagonal structure. Its own record lists a doubt. On the route by the layered hexagonal structure, in r²SCAN+rVV10, r²SCAN, PBEsol and LDA, an atom ends on another site than its own, as when it fills a vacancy. That hop is part of the route's energies and of the charge that it moves.", "r²SCAN+rVV10": 63.7, "r²SCAN": 59.1, "PBEsol": 56.3, "LDA": 62.2, "HSE06": 54.7}], "agreement": {"margin": 2.0, "all methods": {"on_each_member's_sign": {"agree": 4, "disagree": 0}, "on_each_pair's_order": {"agree": 4, "disagree": 0, "too_close_to_tell": 2}}, "r²SCAN against r²SCAN+rVV10": {"on_each_member's_sign": {"agree": 4, "disagree": 0}, "on_each_pair's_order": {"agree": 6, "disagree": 0}, "mean_difference": -5.03, "mean_absolute_difference_as_percent_of_the_mean_size": 8.1, "mean_absolute_difference_in_changes_between_members_as_percent_of_their_mean_size": 11.7}, "PBEsol against r²SCAN+rVV10": {"on_each_member's_sign": {"agree": 4, "disagree": 0}, "on_each_pair's_order": {"agree": 6, "disagree": 0}, "mean_difference": -7.28, "mean_absolute_difference_as_percent_of_the_mean_size": 11.8, "mean_absolute_difference_in_changes_between_members_as_percent_of_their_mean_size": 20.5}, "LDA against r²SCAN+rVV10": {"on_each_member's_sign": {"agree": 4, "disagree": 0}, "on_each_pair's_order": {"agree": 6, "disagree": 0}, "mean_difference": -0.6, "mean_absolute_difference_as_percent_of_the_mean_size": 1.5, "mean_absolute_difference_in_changes_between_members_as_percent_of_their_mean_size": 19.7}, "HSE06 against r²SCAN+rVV10": {"on_each_member's_sign": {"agree": 4, "disagree": 0}, "on_each_pair's_order": {"agree": 4, "disagree": 0, "too_close_to_tell": 2}, "mean_difference": -11.3, "mean_absolute_difference_as_percent_of_the_mean_size": 18.2, "mean_absolute_difference_in_changes_between_members_as_percent_of_their_mean_size": 43.2}}}, {"quantity": "the polarisation that reverses by the layered hexagonal structure, in μC/cm²", "methods_and_checks": ["DFT, from structures that the learned potential PET-MAD proposed. Each semilocal functional has its own relaxations, and any other method is a single point on those of r²SCAN+rVV10. The nearest checks against measurements follow, for r²SCAN+rVV10. The polarisation, against the remanent one of AlScN, AlBN, AlYN, AlGdN, GaScN and ZnMgO films: 7% off on 15 values (mark 10%); the changes are 37% off; 6 of 6 go the right way. This met our marks."], "members": [{"member": "n = 0 (Zn48O48)", "r²SCAN+rVV10": 85.4, "r²SCAN": 84.9, "PBEsol": 85.6, "LDA": 88.3}, {"member": "n = 1 (Zn45Y2O48)", "note": "Its own record lists a doubt. On the route by the layered hexagonal structure, in r²SCAN+rVV10, r²SCAN, PBEsol and LDA, an atom ends on another site than its own, as when it fills a vacancy. That hop is part of the route's energies and of the charge that it moves.", "r²SCAN+rVV10": 85.4, "r²SCAN": 84.8, "PBEsol": 85.5, "LDA": 88.1}, {"member": "n = 2 (Zn42Y4O48)", "r²SCAN+rVV10": 85.9, "r²SCAN": 84.8, "PBEsol": 85.5, "LDA": 88.2}, {"member": "n = 3 (Zn39Y6O48)", "note": "Its own record lists a doubt. On the route by the layered hexagonal structure, in r²SCAN+rVV10, r²SCAN, PBEsol and LDA, an atom ends on another site than its own, as when it fills a vacancy. That hop is part of the route's energies and of the charge that it moves.", "r²SCAN+rVV10": 87.7, "r²SCAN": 87.1, "PBEsol": 88.0, "LDA": 90.4}], "agreement": {"margin": 0.3, "all methods": {"on_each_member's_sign": {"agree": 4, "disagree": 0}, "on_each_pair's_order": {"agree": 3, "disagree": 0, "too_close_to_tell": 3}}, "r²SCAN against r²SCAN+rVV10": {"on_each_member's_sign": {"agree": 4, "disagree": 0}, "on_each_pair's_order": {"agree": 3, "disagree": 0, "too_close_to_tell": 3}, "mean_difference": -0.7, "mean_absolute_difference_as_percent_of_the_mean_size": 0.8, "mean_absolute_difference_in_changes_between_members_as_percent_of_their_mean_size": 24.3}, "PBEsol against r²SCAN+rVV10": {"on_each_member's_sign": {"agree": 4, "disagree": 0}, "on_each_pair's_order": {"agree": 3, "disagree": 0, "too_close_to_tell": 3}, "mean_difference": 0.05, "mean_absolute_difference_as_percent_of_the_mean_size": 0.3, "mean_absolute_difference_in_changes_between_members_as_percent_of_their_mean_size": 29.7}, "LDA against r²SCAN+rVV10": {"on_each_member's_sign": {"agree": 4, "disagree": 0}, "on_each_pair's_order": {"agree": 3, "disagree": 0, "too_close_to_tell": 3}, "mean_difference": 2.65, "mean_absolute_difference_as_percent_of_the_mean_size": 3.1, "mean_absolute_difference_in_changes_between_members_as_percent_of_their_mean_size": 24.3}}}]}